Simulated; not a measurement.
{"formula": "CdNpF6", "space_group": "Fm-3m", "property": "a calculation that gave no result", "of": {"calculation": "relaxation and ground state"}, "method": {"name": "r²SCAN", "program": "dft"}, "structure": {"cell": {"a": 8.861}, "sites": [["Cd", "4a", 0, 0, 0], ["Np", "4b", 0.5, 0.5, 0.5], ["F", "24e", 0.2542, 0, 0]], "relaxed_in": null, "starting_structure": "a calculated one, made by putting other elements into a structure from the Materials Project or the Crystallography Open Database and relaxing it with the learned potential PET-OMat"}, "notes_on_the_results": {"notes": ["The electrons settled in another state when the bands were calculated."]}, "run_times": {"relaxation_and_ground_state": ["r²SCAN single point, 20 runs: from 7 s (8 atoms, 5×5×5 k-mesh, light settings) to 3.1 min (16 atoms, 32 k-points, spin-polarised, light settings) on 4 vCPUs, summing to 10 min.", "r²SCAN single point (16 atoms, 256 k-points, spin-polarised): 72 s on 16 vCPUs (AMD EPYC).", "r²SCAN relaxation, 2 runs (8 atoms, spin-polarised): 27 s (6×6×6 k-mesh, 4 steps) and 60 s (4×4×4 k-mesh, 9 steps) on 4 vCPUs (AMD EPYC).", "r²SCAN relaxation, 4 runs (16 atoms, spin-polarised): from 31 s (32 k-points, 5 steps) to 2.1 min (256 k-points, 6 steps) on 16 vCPUs (AMD EPYC), summing to 4.8 min.", "r²SCAN single point with band energies, 5 runs (16 atoms, 108 k-points, bands at 29 k-points, spin-polarised): 14 to 39 s each on 16 vCPUs (AMD EPYC), summing to 1.9 min.", "Together these used 2.9 vCPU-hours."]}}